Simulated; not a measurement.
{"formula": "KCr2Cl6", "space_group": "P-31m", "property": "Bader charges", "method": {"name": "r²SCAN+U+rVV10 (U = 1 eV on Cr), with Bader's analysis of the density", "program": "our DFT code", "known_error": "In our tests on over 100 crystals, our DFT code's and VASP's mean charges of an element differed by 0.01 e in the median, and by about 0.3 e at most, in perchlorates, where our DFT code's match a calculation with all the electrons."}, "notes": ["A Bader charge is not an oxidation state: in a salt it's usually smaller, and in an alloy it also counts how the atoms share the space.", "Our own script averages the atoms' charges, and gives any maximum of the density on a bond between two like atoms of a non-metal or metalloid to those atoms.", "The remaining notes are on the crystal's structure and ground state.", "In our tests on five chlorides and bromides, the gap in r²SCAN with a U was up to 1.5 eV too narrow.", "r²SCAN+U+rVV10 can choose the wrong magnetic order, or give one to a crystal that really has none."], "caution": "The crystal's structure or ground state is in some doubt; see the notes after the results.", "structure": {"cell": {"a": 6.317, "c": 6.736}, "sites": [["K", "1a", 0, 0, 0], ["Cr", "2d", "1/3", "2/3", 0.5], ["Cl", "6k", 0.3699, 0, 0.2965]], "relaxed_in": "r²SCAN+U+rVV10 (U = 1 eV on Cr)", "starting_structure": "a calculated one from the Alexandria database"}, "values": {"mean_charges_e": {"K": 0.87, "Cr": 1.55, "Cl": -0.66}, "mean_basin_volumes_Å3": {"K": 21.6, "Cr": 10.1, "Cl": 30.9}}, "ground_state": {"method": "r²SCAN+U+rVV10", "program": "our DFT code", "energy_above_hull_meV_per_atom": 41, "magnetic_order": "ferromagnetic", "kind_of_order_is_decided_in_this_method": false}, "notes_on_the_results": {"notes": ["The basins leave out 2% of the cell, where the density is under 0.001 electrons per bohr³.", "The remaining notes are on the crystal's structure and ground state.", "The magnetic order is undecided, since the lowest states are too close to rank with confidence.", "In its magnetic order, a distortion strains the crystal by up to 1.7% and shifts atoms by up to 0.08 Å, which is averaged out in the structure that is given."]}, "run_times": {"this_property": ["Our DFT code, r²SCAN+U+rVV10 single point with Bader charges (9 atoms, 192 k-points, spin-polarised): 36 s on 16 vCPUs (Intel Xeon)."]}}